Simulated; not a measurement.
{"material": "amorphous SiO₂/largely crystalline HfO₂ with an oxide layer of In", "family": "dipole layers between amorphous silica and largely crystalline hafnia", "design": {"dopant": "In", "codopant": null, "share": 50}, "added_cations_1e14_per_cm2": {"In": 7.26}, "method": "Learned potentials made this structure. NEP89 quenched the two films, and PET-MAD relaxed them, and then, with every mass set to 25 u, melted the middle of the stack at 5000 K, held it at 3200 K for 4.5 ps, cooled it to 1400 K in 9 ps and then to 100 K, and relaxed it. r²SCAN at 500 eV (PAW, Γ point, dipole correction) then relaxed it for up to 12 steps, towards 0.12 eV/Å. Atoms tagged 0 stayed where the potentials put them, and those tagged 2 moved as one body. The undoped stacks' and crystalline oxides' values were calculated beforehand in the DFT code, with the same PAW files. A threshold shift is the vacuum step of a blank, which is the same stack with a layer of HfO₂, less this stack's.", "check_against_measurements": "This method missed its check: for six elements, differences between mean shifts were 0.32 V off, where 0.25 was allowed and predicting no change gives 0.44. That supports a large change's direction, and not its size. The other quantities are unchecked. No measured shift was compared for In.", "limits": "There is no silicon channel, gate metal or fixed charge, and the layer was put at the interface by hand. The potentials have no explicit long-range electrostatics. PET-MAD's energies favour large dipoles more than r²SCAN's do, so it probably exaggerates differences between layers. The slab's free faces can set its gap. The melt's height is fixed by an assumed volume for each oxide, which the added thickness mostly repeats.", "note": "This is one small glass. Its step scatters from glass to glass by 0.6 to 1.2 V, depending on the layer, so only the mean of many is a prediction. A state's shares are as the DFT code divides it among the atoms, and another division would give other shares.", "zero_of_the_shifts": "The blank only adds HfO₂ to HfO₂, which should shift nothing, yet its vacuum step lies 0.26 ± 0.05 V from that of the stack with no layer, for an unknown cause. So the zero of these shifts is unsure by about that much, and those from the blank were mostly more negative than the measured ones. This layer's mean shift is negative from the blank and positive from the stack with no layer, so the calculation doesn't show which way it moves a threshold.", "threshold_shift_of_all_cells_V": {"mean": -0.026, "standard_error": 0.066, "cells": 124, "mean_from_the_stack_with_no_layer": 0.25}, "r2SCAN": {"vacuum_step_hafnia_less_silica_eV": -1.148, "slab_gap_eV": 2.994, "highest_filled_state_shares": {"O": 0.95, "Si": 0.0, "Hf": 0.04, "In": 0.0}, "lowest_empty_state_shares": {"O": 0.54, "Si": 0.02, "Hf": 0.04, "In": 0.39}, "threshold_shift_V": -0.396, "largest_force_left_eV_per_angstrom": 0.06, "dopants": {"In": {"effective_coordination_number": 5.01, "oxygen_bond_angstrom": 2.144, "share_of_its_oxygens_on_Si": 0.3, "share_of_its_oxygens_on_Hf": 0.73}}, "Si_O_Si_bridges": 43, "oxygens_on_one_Si": 10, "O_O_bonds": 0}, "structure_from_the_learned_potentials": {"cell_angstrom": [10.5, 10.5, 29.0], "elements": "O Si Si Si O O O Si O O O O O O O Si O O Si Si O O Si O O Si O O Si O Si O Si O Si O O O Si O O O O O Si Si O O O Si O O O O Si O O Si O O O O O Si O Si O Si Si Si O O O O O Hf O Hf O O Hf Hf Hf Hf Hf O O O Hf O O O O Hf O Hf O O O O O O O O O O O O O Hf O Hf Hf O Hf Hf O O O O Hf Hf O O O Hf O O Hf O Hf Hf Hf O O O Hf O O O O Hf O O O O O O O O In In In O O O In In In In In O O O", "tags": "11101010011010101100010010001110100001111110111101101010100001010011101011112111111121212122222122121222122212212221111121112221112222112212212111111111111111111111", "positions_angstrom": [[1.443, 8.356, 13.485], [6.551, 9.643, 10.468], [2.018, 8.136, 11.97], [6.634, 8.382, 7.494], [4.588, 0.286, 13.001], [3.826, 2.789, 8.809], [7.856, 10.394, 11.112], [9.465, 2.589, 8.262], [0.504, 2.255, 7.798], [1.289, 4.875, 12.957], [0.865, 7.888, 10.801], [0.215, 10.23, 7.756], [6.265, 8.582, 11.657], [9.564, 5.928, 6.075], [5.183, 0.014, 10.415], [0.152, 10.073, 6.12], [0.636, 2.951, 11.623], [7.703, 4.644, 11.334], [8.408, 1.641, 5.826], [4.251, 2.934, 7.27], [5.741, 6.997, 7.496], [2.807, 5.531, 17.797], [5.97, 5.375, 7.417], [7.142, 5.053, 6.354], [6.09, 6.28, 10.832], [5.689, 0.572, 6.088], [8.088, 7.968, 6.951], [10.138, 7.206, 8.385], [0.002, 1.68, 10.846], [2.973, 6.777, 12.073], [6.285, 4.695, 10.45], [8.391, 1.663, 7.46], [3.785, 3.022, 10.399], [6.766, 9.087, 8.937], [2.854, 0.858, 6.133], [1.548, 0.157, 5.461], [4.211, 0.313, 5.418], [1.125, 0.905, 9.968], [10.309, 6.897, 10.027], [8.369, 8.066, 16.037], [5.248, 3.55, 10.86], [9.148, 9.012, 13.139], [2.702, 4.181, 10.714], [4.683, 4.481, 6.97], [6.246, 8.112, 13.193], [3.871, 6.252, 13.37], [4.919, 5.035, 13.368], [9.357, 2.244, 9.842], [3.076, 2.492, 6.208], [8.19, 2.091, 14.711], [0.381, 5.388, 10.367], [6.43, 4.784, 8.853], [8.826, 7.01, 10.761], [9.149, 4.119, 7.866], [7.59, 6.295, 11.548], [2.651, 0.53, 7.743], [2.901, 9.446, 11.478], [9.586, 7.378, 6.852], [9.504, 0.503, 5.427], [8.792, 3.213, 5.427], [6.974, 1.133, 5.237], [3.376, 1.664, 11.18], [6.045, 9.573, 6.582], [3.983, 0.175, 11.513], [5.433, 1.809, 7.124], [8.686, 4.574, 6.372], [10.091, 0.705, 12.031], [8.741, 10.42, 12.51], [1.267, 4.49, 11.395], [1.196, 0.878, 8.377], [8.112, 0.882, 13.653], [10.424, 8.464, 5.955], [8.478, 2.773, 20.134], [1.032, 7.684, 16.208], [1.416, 2.761, 19.907], [8.477, 6.694, 17.624], [10.102, 1.389, 21.948], [3.12, 4.208, 19.567], [5.054, 10.387, 19.511], [4.869, 5.281, 19.389], [9.907, 9.324, 19.695], [9.96, 4.304, 19.628], [1.347, 1.836, 18.128], [6.704, 9.162, 19.614], [6.602, 5.168, 23.336], [1.328, 8.325, 20.013], [4.854, 9.12, 23.701], [3.045, 7.982, 18.151], [4.854, 7.752, 22.231], [9.959, 7.948, 18.25], [3.098, 3.918, 21.751], [6.602, 6.636, 21.942], [10.106, 3.917, 21.754], [10.102, 5.167, 23.339], [3.1, 1.388, 21.945], [8.384, 1.408, 18.41], [4.849, 3.871, 23.701], [1.355, 9.117, 23.702], [8.28, 0.063, 20.006], [10.101, 6.636, 21.946], [5.302, 0.503, 16.32], [1.354, 3.87, 23.713], [1.351, 1.06, 23.763], [8.352, 1.063, 23.762], [2.7, 10.34, 15.254], [8.348, 6.315, 23.76], [6.609, 3.916, 21.753], [4.853, 1.061, 23.755], [4.658, 2.776, 20.107], [4.853, 2.502, 22.23], [6.61, 9.165, 21.748], [4.136, 0.981, 14.766], [1.352, 7.752, 22.228], [1.351, 6.313, 23.76], [8.353, 7.754, 22.228], [1.249, 6.908, 18.272], [8.337, 7.991, 20.146], [10.263, 5.489, 17.712], [5.104, 5.214, 16.51], [7.312, 10.138, 17.844], [10.102, 10.414, 23.334], [3.293, 9.301, 19.646], [2.651, 0.404, 18.598], [6.665, 2.482, 18.196], [3.104, 6.637, 21.946], [6.604, 10.417, 23.332], [10.104, 9.166, 21.747], [9.951, 2.907, 18.148], [4.675, 6.702, 17.904], [8.202, 5.277, 19.21], [1.351, 2.504, 22.237], [8.354, 2.506, 22.235], [3.101, 10.413, 23.332], [8.357, 3.871, 23.712], [3.189, 2.762, 14.579], [4.756, 7.631, 13.615], [3.101, 5.166, 23.337], [6.606, 1.388, 21.943], [9.488, 3.099, 14.311], [4.854, 6.314, 23.763], [8.356, 9.12, 23.704], [6.508, 9.141, 16.27], [3.101, 9.165, 21.746], [4.886, 7.959, 20.044], [8.077, 5.294, 16.127], [1.155, 3.256, 16.145], [6.618, 9.202, 14.29], [10.397, 0.402, 18.473], [4.791, 8.111, 16.307], [3.226, 2.927, 17.838], [10.119, 8.285, 14.778], [1.117, 3.102, 13.993], [9.641, 3.919, 16.316], [2.998, 6.145, 14.762], [7.309, 6.787, 13.114], [1.274, 5.407, 19.814], [6.38, 4.871, 14.878], [4.811, 1.5, 18.257], [6.547, 3.991, 19.634], [3.167, 4.359, 16.05], [2.842, 8.273, 15.32], [8.599, 1.699, 16.248], [6.617, 7.597, 18.018], [6.792, 2.891, 14.65]]}, "structure_after_r2SCAN": {"cell_angstrom": [10.5, 10.5, 29.0], "elements": "O Si Si Si O O O Si O O O O O O O Si O O Si Si O O Si O O Si O O Si O Si O Si O Si O O O Si O O O O O Si Si O O O Si O O O O Si O O Si O O O O O Si O Si O Si Si Si O O O O O Hf O Hf O O Hf Hf Hf Hf Hf O O O Hf O O O O Hf O Hf O O O O O O O O O O O O O Hf O Hf Hf O Hf Hf O O O O Hf Hf O O O Hf O O Hf O Hf Hf Hf O O O Hf O O O O Hf O O O O O O O O In In In O O O In In In In In O O O", "tags": "11101010011010101100010010001110100001111110111101101010100001010011101011112111111121212122222122121222122212212221111121112221112222112212212111111111111111111111", "positions_angstrom": [[1.328, 8.697, 13.261], [6.507, 9.816, 10.357], [1.906, 8.374, 11.774], [6.634, 8.382, 7.494], [4.499, 0.375, 12.86], [3.826, 2.789, 8.809], [7.754, 10.674, 10.971], [9.465, 2.589, 8.262], [0.504, 2.255, 7.798], [1.262, 5.068, 12.859], [0.731, 8.098, 10.669], [0.215, 10.23, 7.756], [6.288, 8.704, 11.492], [9.564, 5.928, 6.075], [5.124, 0.157, 10.272], [0.152, 10.073, 6.12], [0.702, 3.092, 11.53], [7.644, 4.775, 11.365], [8.408, 1.641, 5.826], [4.251, 2.934, 7.27], [5.741, 6.997, 7.496], [2.593, 6.018, 17.49], [5.97, 5.375, 7.417], [7.142, 5.053, 6.354], [6.028, 6.369, 10.748], [5.689, 0.572, 6.088], [8.088, 7.968, 6.951], [10.138, 7.206, 8.385], [0.021, 1.806, 10.822], [2.818, 7.002, 11.872], [6.258, 4.77, 10.448], [8.391, 1.663, 7.46], [3.766, 3.147, 10.369], [6.766, 9.087, 8.937], [2.854, 0.858, 6.133], [1.548, 0.157, 5.461], [4.211, 0.313, 5.418], [1.089, 0.94, 9.968], [10.245, 6.996, 10.001], [8.201, 8.518, 15.791], [5.231, 3.62, 10.867], [8.959, 9.234, 12.917], [2.721, 4.355, 10.613], [4.683, 4.481, 6.97], [6.155, 8.322, 13.037], [3.7, 6.531, 13.184], [4.674, 5.265, 13.212], [9.348, 2.336, 9.846], [3.076, 2.492, 6.208], [8.029, 2.478, 14.435], [0.368, 5.52, 10.311], [6.43, 4.784, 8.853], [8.769, 7.104, 10.734], [9.149, 4.119, 7.866], [7.506, 6.433, 11.498], [2.651, 0.53, 7.743], [2.834, 9.614, 11.231], [9.586, 7.378, 6.852], [9.504, 0.503, 5.427], [8.792, 3.213, 5.427], [6.974, 1.133, 5.237], [3.301, 1.813, 11.15], [6.045, 9.573, 6.582], [3.92, 0.312, 11.365], [5.433, 1.809, 7.124], [8.686, 4.574, 6.372], [10.027, 0.928, 12.047], [8.604, 10.691, 12.378], [1.294, 4.663, 11.315], [1.196, 0.878, 8.377], [7.966, 1.159, 13.509], [10.424, 8.464, 5.955], [8.232, 3.315, 19.819], [0.856, 8.12, 15.944], [1.18, 3.305, 19.584], [8.271, 7.16, 17.342], [9.86, 1.962, 21.62], [2.886, 4.732, 19.263], [4.828, 10.905, 19.152], [4.634, 5.816, 19.113], [9.676, 9.84, 19.366], [9.746, 4.819, 19.318], [1.108, 2.34, 17.806], [6.473, 9.69, 19.3], [6.36, 5.74, 23.008], [1.105, 8.867, 19.694], [4.612, 9.692, 23.373], [2.828, 8.484, 17.831], [4.612, 8.324, 21.902], [9.747, 8.416, 17.965], [2.856, 4.49, 21.422], [6.36, 7.208, 21.614], [9.864, 4.49, 21.425], [9.86, 5.739, 23.011], [2.858, 1.961, 21.617], [8.159, 1.925, 18.125], [4.607, 4.443, 23.373], [1.113, 9.689, 23.374], [8.051, 0.592, 19.711], [9.859, 7.209, 21.618], [5.112, 0.923, 16.024], [1.112, 4.442, 23.385], [1.109, 1.632, 23.435], [8.11, 1.636, 23.434], [2.461, 10.781, 14.978], [8.106, 6.887, 23.432], [6.367, 4.488, 21.425], [4.611, 1.634, 23.427], [4.428, 3.31, 19.786], [4.611, 3.074, 21.901], [6.368, 9.738, 21.419], [3.962, 1.337, 14.482], [1.109, 8.324, 21.9], [1.109, 6.886, 23.432], [8.111, 8.326, 21.9], [1.039, 7.403, 17.984], [8.098, 8.521, 19.817], [10.064, 5.967, 17.388], [4.948, 5.67, 16.264], [7.145, 10.626, 17.538], [9.86, 10.986, 23.005], [3.058, 9.822, 19.314], [2.422, 0.917, 18.277], [6.437, 2.994, 17.868], [2.862, 7.21, 21.618], [6.362, 10.989, 23.004], [9.862, 9.738, 21.418], [9.716, 3.41, 17.867], [4.459, 7.194, 17.605], [7.981, 5.796, 18.925], [1.109, 3.077, 21.909], [8.112, 3.078, 21.907], [2.859, 10.985, 23.004], [8.115, 4.444, 23.384], [3.033, 3.108, 14.374], [4.647, 7.87, 13.37], [2.859, 5.738, 23.009], [6.364, 1.96, 21.614], [9.341, 3.446, 14.008], [4.612, 6.886, 23.435], [8.114, 9.692, 23.375], [6.328, 9.582, 16.008], [2.859, 9.737, 21.417], [4.656, 8.499, 19.722], [7.899, 5.726, 15.845], [0.944, 3.596, 15.931], [6.493, 9.486, 14.047], [10.168, 0.906, 18.158], [4.589, 8.576, 15.995], [3.019, 3.434, 17.538], [9.949, 8.636, 14.555], [0.96, 3.268, 13.826], [9.451, 4.361, 16.005], [2.813, 6.554, 14.565], [7.176, 6.952, 13.052], [1.05, 5.942, 19.52], [6.218, 5.232, 14.639], [4.586, 2.026, 17.934], [6.31, 4.517, 19.306], [3.011, 4.78, 15.773], [2.663, 8.707, 15.054], [8.412, 2.182, 15.992], [6.399, 8.091, 17.704], [6.637, 3.266, 14.303]]}, "run_times": ["melt and quench of 2 cells with the learned potential PET-MAD, 64 runs (164 atoms): 2,241 to 4,167 s each on 4 vCPUs (AMD EPYC, Intel Xeon).", "r²SCAN relaxation, 127 runs (164 atoms): 98 to 1,196 s each on 16 vCPUs (AMD EPYC, Intel Xeon).", "HSE06 single point, 4 runs (164 atoms): 420 to 508 s each on 16 vCPUs (AMD EPYC)."]}